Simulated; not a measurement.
{"formula": "Zn4(C2O4)(PO4)2·2H2O", "space_group": "P2_1/c", "property": "refractive index and optical absorption", "method": {"name": "r²SCAN+rVV10 by independent particles, moved to HSE06's gap, without excitons, local fields, phonons or spin–orbit coupling", "program": "dft", "known_error": "In our tests on 54 crystals with direct gaps over 1.2 eV, it missed the refractive index measured below the gap by 3% on average, while Abbe numbers were about a quarter too high, and absorption near the edge was often only half the measured."}, "notes": ["Coordinates of k are in the reciprocal axes of the conventional cell.", "The remaining notes are on the crystal's structure and ground state.", "The gap in r²SCAN+rVV10 is typically 20 to 30% too narrow, by our tests."], "values": {"refractive_index_at_long_wavelengths": 1.67, "electronic_permittivity": 2.78, "refractive_index_at_589_nm": 1.68, "refractive_index_at_589_nm_by_polarisation": {"at 8° from a": 1.65, "along b": 1.66, "nearly perpendicular to the ab plane": 1.73}, "birefringence_at_long_wavelengths": 0.082, "birefringence_at_589_nm": 0.087, "abbe_number": 65, "onset_of_direct_absorption_at_1_per_μm_eV": 5.5, "onset_above_band_gap_eV": 0.2, "onset_of_direct_absorption_at_10_per_μm_eV": 6.81, "direct_absorption_at_589_nm_per_μm": 0, "efficiency_of_an_ideal_solar_cell_0.5_μm_thick_by_direct_absorption_percent": 0.0}, "structure": {"cell": {"a": 7.792, "b": 4.762, "c": 15.252, "beta": 114.76}, "sites": [["Zn", "4e", 0.0732, 0.0201, 0.368], ["Zn", "4e", 0.3944, 0.5259, 0.3047], ["H", "4e", 0.133, 0.7406, 0.526], ["H", "4e", 0.2883, 0.5243, 0.0396], ["C", "4e", 0.4337, 0.1252, 0.9931], ["P", "4e", 0.1911, 0.5255, 0.6945], ["O", "4e", 0.0366, 0.6398, 0.6003], ["O", "4e", 0.1573, 0.6597, 0.7789], ["O", "4e", 0.1887, 0.2026, 0.6951], ["O", "4e", 0.2068, 0.6668, 0.9946], ["O", "4e", 0.3371, 0.2043, 0.9077], ["O", "4e", 0.3865, 0.644, 0.71], ["O", "4e", 0.4331, 0.2333, 0.0679]], "relaxed_in": "r²SCAN+rVV10", "starting_structure": "a measured one from the Crystallography Open Database"}, "ground_state": {"method": "r²SCAN+rVV10", "program": "dft", "energy_above_hull_meV_per_atom": 24, "magnetic_order": "none"}, "notes_on_the_results": {"notes": ["Every transition is moved up by 1.45 eV, which makes the least direct gap 5.38 eV, as in HSE06. The band gap in HSE06 is 5.31 eV, and without phonons nothing is absorbed between the two.", "The transition across r²SCAN+rVV10's least direct gap, at a point near k = (0.13, 0.46, −0.05), is weak: its Kane energy 2|p|²/m is 0.01 eV, as a mean over polarisations. Several states lie at each end, and the Kane energy is summed over those at one end. The first transition at that point whose mean Kane energy is 1 eV or more lies 1.54 eV higher.", "Some polarisation reaches 1 per μm at 5.41 eV, and at 5.65 eV all of them do, a spread of 0.24 eV. The first polarisation lies along c and the last nearly perpendicular to the bc plane, 89° apart.", "Up to 12 eV, the mean ε₂, smoothed by 0.1 eV, has peaks of 1.4 at 7.0 eV and 2.6 at 10.6 eV.", "The onsets share the error of HSE06's gap. In our tests on crystals other than halides to which it gave 4 to 6 eV, HSE06 missed 14 measured band gaps by 0.4 eV on average, nearly always too narrow, and 28 edges of absorption by as much, either way."]}, "run_times": {"this_property": ["HSE06 single point with band energies (52 atoms, 12 k-points, bands at 7 k-points): 67 s on 16 vCPUs (AMD EPYC).", "r²SCAN+rVV10 single point with independent-particle optics (52 atoms, 36 k-points, 18-point k-mesh for the optics, 279 bands, k·p interpolation between the k-points): 33 s on 16 vCPUs (AMD EPYC).", "r²SCAN+rVV10 single point with independent-particle optics (52 atoms, 36 k-points, 1 k-point for the optics, 79 empty bands): 41 s on 16 vCPUs (AMD EPYC).", "Together these used 38 vCPU-minutes."]}}